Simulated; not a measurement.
{"formula": "ZnCo3F8", "space_group": "C222", "property": "Bader charges", "method": {"name": "r²SCAN+U (U = 2.3 eV on Co), with Bader's analysis of the density", "program": "our DFT code", "known_error": "In our tests on over 100 crystals, our DFT code's and VASP's mean charges of an element differed by 0.01 e in the median, and by about 0.3 e at most, in perchlorates, where our DFT code's match a calculation with all the electrons."}, "notes": ["A Bader charge is not an oxidation state: in a salt it's usually smaller, and in an alloy it also counts how the atoms share the space.", "Our own script averages the atoms' charges, and gives any maximum of the density on a bond between two like atoms of a non-metal or metalloid to those atoms.", "The remaining notes are on the crystal's structure and ground state.", "In our tests on five chlorides and bromides, the gap in r²SCAN with a U was up to 1.5 eV too narrow. We have tested no fluoride, whose gap may be several eV too narrow.", "r²SCAN+U can choose the wrong magnetic order, or give one to a crystal that really has none."], "caution": "The crystal's structure or ground state is in some doubt; see the notes after the results.", "structure": {"cell": {"a": 5.436, "b": 9.515, "c": 6.083}, "sites": [["Zn", "2a", 0, 0, 0], ["Co", "2d", 0, 0, 0.5], ["Co", "4k", 0.25, 0.25, 0.2487], ["F", "4g", 0, 0.215, 0], ["F", "4h", 0, 0.2145, 0.5], ["F", "8l", 0.2403, 0.0339, 0.2474]], "relaxed_in": "r²SCAN+U (U = 2.3 eV on Co)", "starting_structure": "a calculated one from the Alexandria database"}, "values": {"mean_charges_e": {"Zn": 1.5, "Co": 1.55, "F": -0.77}, "mean_basin_volumes_Å3": {"Zn": 8.7, "Co": 9.7, "F": 14.8}}, "ground_state": {"method": "r²SCAN+U", "program": "our DFT code", "energy_above_hull_meV_per_atom": 86, "magnetic_order": "ferrimagnetic", "kind_of_order_is_decided_in_this_method": false}, "notes_on_the_results": {"notes": ["The remaining notes are on the crystal's structure and ground state.", "The magnetic order is undecided, since the lowest states are too close to rank with confidence."]}, "run_times": {"this_property": ["Our DFT code, r²SCAN+U single point with Bader charges (12 atoms, 252 k-points, spin-polarised): 38 s on 16 vCPUs (AMD EPYC)."]}}